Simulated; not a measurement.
{"formula": "Ga2GeTe4", "space_group": "I-4", "property": "refractive index and optical absorption", "method": {"name": "r²SCAN+rVV10 by independent particles, moved to HSE06's gap, without excitons, local fields, phonons or spin–orbit coupling", "program": "dft", "known_error": "In our tests on 54 crystals with direct gaps over 1.2 eV, it missed the refractive index measured below the gap by 3% on average, while Abbe numbers were about a quarter too high, and absorption near the edge was often only half the measured."}, "notes": ["Coordinates of k are in the reciprocal axes of the conventional cell."], "caution": "Some of these results are doubtful; see the notes after them.", "structure": {"cell": {"a": 6.429, "c": 11.164}, "sites": [["Ga", "2a", 0, 0, 0], ["Ga", "2c", 0, 0.5, 0.25], ["Ge", "2b", 0, 0, 0.5], ["Te", "8g", 0.2245, 0.2378, 0.8591]], "relaxed_in": "r²SCAN+rVV10", "starting_structure": "a calculated one from the Open Quantum Materials Database"}, "values": {"refractive_index_at_long_wavelengths": 3.35, "electronic_permittivity": 11.2, "refractive_index_at_589_nm": 3.21, "refractive_index_at_589_nm_by_polarisation": {"across c": 3.32, "along c": 3.04}, "birefringence_at_long_wavelengths": 0.304, "birefringence_at_589_nm": 0.275, "abbe_number": null, "onset_of_direct_absorption_at_1_per_μm_eV": 1.62, "onset_above_band_gap_eV": 1.03, "onset_of_direct_absorption_at_10_per_μm_eV": 1.64, "direct_absorption_at_589_nm_per_μm": 26, "efficiency_of_an_ideal_solar_cell_0.5_μm_thick_by_direct_absorption_percent": 6.9}, "ground_state": {"method": "r²SCAN+rVV10", "program": "dft", "energy_above_hull_meV_per_atom": 109, "magnetic_order": "none"}, "notes_on_the_results": {"notes": ["Every transition is moved up by 0.34 eV, which makes the least direct gap 1.62 eV, as in HSE06. The band gap in HSE06 is 0.60 eV, and without phonons nothing is absorbed between the two.", "The transition across r²SCAN+rVV10's least direct gap, at a point near k = (0.32, 0.32, 0), is allowed: its Kane energy 2|p|²/m is 1.57 eV, as a mean over polarisations (2.2 across c and 0.23 along c).", "Up to 9 eV, the mean ε₂, smoothed by 0.1 eV, has peaks of 14 at 1.8 eV, 12 at 3.2 eV and 16 at 4.2 eV.", "Light of 589 nm lies above the direct gap, so the index there is the real part of a complex one, which we haven't tested and which can change fast with the wavelength. The mean index rises by 0.5101 from 656 to 486 nm, for an Abbe number of 4.3, which doesn't count, since the crystal absorbs at or near those wavelengths.", "Sunlight (AM1.5G) offers 62.4 mA/cm² above the band gap of 0.60 eV, of which a film 500 nm thick on a mirror, with no reflection at its front, absorbs 24.7 by direct transitions. With only the radiative loss of a perfect absorber with that gap, a film's efficiency would be 6.9%. With so indirect a gap a real film also absorbs with a phonon's help, as silicon does, and could be far more efficient.", "Spin–orbit coupling, which is left out, narrows the least direct gap by 0.11 eV, and may move the onsets by as much.", "The onsets share the error of HSE06's gap. In our tests on 27 semiconductors to which it gave under 1 eV, HSE06 missed the measured gap by 0.2 eV on average.", "The remaining notes are on the crystal's structure and ground state.", "In r²SCAN+rVV10, a gap as narrow as this crystal's is often half the real one, or less."]}, "run_times": {"this_property": ["HSE06 single point with band energies (7 atoms, 75 k-points, bands at 6 k-points): 24 s on 16 vCPUs (AMD EPYC).", "r²SCAN+rVV10 single point with independent-particle optics (7 atoms, 128 k-points, 93 bands, k·p interpolation between the k-points): 42 s on 4 vCPUs (AMD EPYC).", "r²SCAN+rVV10 single point with independent-particle optics (7 atoms, 128 k-points, 1 k-point for the optics, 13 empty bands): 39 s on 4 vCPUs (AMD EPYC).", "Together these used 12 vCPU-minutes."]}}